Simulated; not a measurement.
{"formula": "Cs2PtBr4Cl2", "space_group": "I4/mmm", "property": "electric field gradients and quadrupole couplings", "method": {"name": "r²SCAN+rVV10", "program": "dft", "known_error": "In our tests on 74 crystals, 83 quadrupole couplings of various elements lay typically 10% from the measured ones, and within 25% four times in five, though small ones can be far off."}, "notes": ["The gradients are for atoms at rest. Vzz is the tensor's principal value of largest size. A coupling is the size of eQVzz/h, for the isotope's tabulated quadrupole moment Q (Stone, IAEA, INDC(NDS)-0833, 2021).", "Spin–orbit coupling is left out, which can move the gradients at and beside Pt. In our tests it moved some heavy elements' by next to nothing, and Bi's in Bi₂Se₃ by over half.", "The remaining notes are on the crystal's structure and ground state.", "In our tests on compounds of Rh, Ir, Pd, Pt or Au with oxygen or a halogen, the gap in r²SCAN+rVV10 was typically 30 to 50% narrower than HSE06's, which may itself be too wide."], "structure": {"cell": {"a": 7.323, "c": 10.646}, "sites": [["Cs", "4d", 0, 0.5, 0.25], ["Pt", "2a", 0, 0, 0], ["Br", "8h", 0.2402, 0.2402, 0], ["Cl", "4e", 0, 0, 0.2201]], "relaxed_in": "r²SCAN+rVV10", "starting_structure": "a calculated one from the Alexandria database"}, "values": {"sites": {"Cs": {"Vzz_1e21_V_per_m2": -0.9, "asymmetry": 0.0, "isotope": "133Cs", "quadrupole_coupling_size_MHz": 0.075, "highest_NQR_line_MHz": 0.016}, "Pt": {"Vzz_1e21_V_per_m2": null}, "Br": {"Vzz_1e21_V_per_m2": 57.3, "asymmetry": 0.02, "isotope": "79Br", "quadrupole_coupling_size_MHz": 427, "highest_NQR_line_MHz": 214}, "Cl": {"Vzz_1e21_V_per_m2": 26.8, "asymmetry": 0.0, "Vzz_axis": "along c (towards a neighbouring Pt)", "isotope": "35Cl", "quadrupole_coupling_size_MHz": 53.0, "highest_NQR_line_MHz": 26.5}}}, "ground_state": {"method": "r²SCAN+rVV10", "program": "dft", "energy_above_hull_meV_per_atom": 4, "magnetic_order": "none"}, "notes_on_the_results": {"notes": ["In 10²¹ V/m², Vzz comes out as −1.45 (asymmetry 0.00) at Pt. That isn't given as a value, since it's what is left of large parts that cancel, on which our codes have disagreed.", "By Löwdin's projections, Cl's p orbital along the axis of Vzz holds 1.52 electrons, and the two across it 1.91 each on average. These counts move charge from anions to cations, so they compare only between sites with like neighbours, and to about 0.03 electron. In our tests such counts followed large changes of a gradient, but not always those of about 10%."]}, "run_times": {"this_property": ["r²SCAN+rVV10 single point with electric field gradients (9 atoms, 5×5×5 k-mesh): 23 s on 4 vCPUs (Intel Xeon).", "r²SCAN+rVV10 single point (9 atoms, 5×5×5 k-mesh): 25 s on 4 vCPUs (Intel Xeon).", "Together these used 3.2 vCPU-minutes."]}}